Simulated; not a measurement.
{"formula": "ScFe4P2", "space_group": "P4_2/mnm", "property": "barrier to an atom's migration", "of": {"atom": "Fe", "mechanism": "vacancy", "path": "the easiest"}, "method": {"name": "r²SCAN in a supercell, on paths from nudged elastic bands in the learned potential PET-OMat", "program": "The DFT code, with UPET 0.3.1 and ASE 3.30 for the paths", "known_error": "For vacancies in eight pure metals in our tests, plain r²SCAN missed measured barriers by 0.12 eV on average."}, "notes": ["The barrier is the least energy, above the lowest form of one isolated vacancy, at which the hops that were found join into an endless path. The energy to make the vacancy, its binding to other defects, and zero-point motion are left out.", "The supercell has 56 atoms and repeats every 10.1 Å, with the crystal's lattice held. The vacancy is neutral, since the crystal is a metal.", "The potential's own figures and the size corrections come from structures that the learned potential PET-OMat relaxed and DFT didn't. The potential was trained on PBE.", "Only hops between Fe's own sites were tried, though in an alloy a path through another element's may be lower.", "Each energy has its own size correction, for the strain between the defect and its periodic copies, which the potential finds in a cell of 224 atoms.", "The search follows a limited number of forms and hops, and can miss a lower path.", "Fixed settings of the search for hops, unless a run says otherwise: BFGS relaxes the defect's forms to 0.015 eV/Å or for 150 steps, whichever comes first. Each hop is first relaxed halfway along, in up to 5 of the roomiest ways past the atoms in between. Only hops that may bear on a barrier, and a few more, get a band, by one of those ways. Another way gets one only if its middle lies below that band's top, so a lower way can be missed. A band starts with 5 to 9 images between its ends, and has springs of 1 eV/Å² and the improved tangent. FIRE moves it to 0.3 eV/Å or for 25 steps, and then, with its top image climbing and looser limits for the others, to 0.04 eV/Å or for 80 steps. A band that passes a resting place is split there. A top image that hasn't settled is then moved on its own, by BFGS. A hop is given up if its ends relax to other places, if over 0.12 eV/Å is left on its top image, or if an atom jumps over 2.2 Å between images. In a larger cell BFGS relaxes each form and saddle to 0.01 eV/Å or for 110 steps, with a saddle kept from moving along its unstable mode, or along its band if none is found. It counts as lost there if its fastest atom's distance to one of its 4 nearest neighbours changes by over 0.3 Å. Any band still running 120 minutes into the search is stopped, and so is any relaxation at 180 minutes.", "Fixed settings of the denser bands in PET-OMat: up to 12 hops that still have no saddle, and may decide the easiest path or the barrier that was asked for, get such bands from two starts, and keep the lower. Those have 7 to 35 images between their ends, whatever number the run has set, and springs of 5 eV/Å². FIRE moves them whole for up to 250 steps, and only then do their top images climb, by BFGS. They are given up 220 minutes into the search, and in this potential the search's other two limits on time are 180 minutes longer than usual.", "Fixed settings of DFT's correction of a hop: it takes up to 10 quasi-Newton steps, which start from the potential's force constants and move no atom over 0.2 Å. They end once the next is predicted to change the energy by under 0.02 eV, or 0.06 after the last that is allowed, and that change is added. A saddle whose first forces reach 0.15 eV/Å (rms) is also tested by a step off it, if any step is left.", "The remaining notes are on the crystal's structure and ground state.", "r²SCAN puts the magnetic metals Cr, Fe and Co too low in energy beside many of their compounds, so one that has been made can seem unstable, most of all where that element is among its competing phases.", "r²SCAN can give a metal moments that are too large, or that the real one lacks, and can choose the wrong order."], "caution": "Some of these results are doubtful; see the notes after them.", "values": {"barrier_eV": 0.94, "path_crosses_the_crystal": "along c", "hops_calculated_in_DFT": [{"between": "two Fe sites", "length_Å": 2.56, "saddle_above_the_lowest_form_eV": 0.94}], "neighbours_of_the_moving_atom": {"at_the_limiting_saddle": "2 P at 2.24 to 2.39 Å and 1 Sc at 2.90 Å", "nearest_other_atom_there": "Fe at 2.37 Å", "nearest_P_there_had_they_not_moved": "1.96 to 2.46 Å", "nearest_P_when_it_is_on_its_lattice_site": "3 at 2.32 Å"}, "size_correction_in_the_barrier_eV": 0.02, "by_the_learned_potential_alone": {"barrier_eV": 0.87, "energies_along_the_limiting_hop_without_size_correction_eV": [0.0, 0.39, 0.85, 0.77, 0.54, 0.16, 0.0], "limiting_hop_bows_by_Å": 0.1}}, "structure": {"cell": {"a": 7.197, "c": 3.529}, "sites": [["Sc", "2a", 0, 0, 0], ["Fe", "8i", 0.1611, 0.5863, 0], ["P", "4f", 0.2914, 0.2914, 0]], "relaxed_in": "r²SCAN", "starting_structure": "a calculated one from the Materials Project"}, "ground_state": {"method": "r²SCAN", "program": "dft", "energy_above_hull_meV_per_atom": 19, "magnetic_order": "ferromagnetic"}, "notes_on_the_results": {"notes": ["The supercell's net moment is 77.4 μB with the vacancy at rest, and 76.7 at the saddle, where the moving Fe has 2.9. Each was started from one pattern of spins, and other states of the spins or orbitals, which weren't searched, could shift the barrier.", "On the potential's vacancy and saddle, r²SCAN found forces of 0.18 eV/Å (rms). Relaxing them in r²SCAN moved atoms by up to 0.17 Å. That took 2 steps for the vacancy and 3 steps for the saddle.", "Of 4 candidate hops, the potential has a finished band for 3. With no correction for the cell's size, it has the limiting hop's top at 0.85 eV. The lowest hops that this calculation left to the potential are one of 2.63 Å along ⟨210⟩, with its top at 1.19 eV; one of 2.57 Å along ⟨110⟩, at 1.62 eV. Those with no finished band include one of 3.53 Å along c, whose roughly relaxed middle lies at 3.06 eV.", "Joining hops into one network in all three directions takes 1.12 eV without a size correction, by a calculation that rests partly on structures which only the potential relaxed.", "For such a defect a potential can be much farther from DFT than for a simple ion in a salt. To the potential this lattice is stretched, with a mean tension of 7.2 GPa, which can shift its own values. PET-OMat takes no spins as input, and learned mostly from parallel ones.", "In the supercell the potential has 0.85 eV for the saddle that limits its own easiest path, and on the same structures, with no atom moved, a second potential, MACE-MPA-0, has 0.85 eV."]}, "run_times": {"this_property": ["The learned potential PET-OMat, relaxations and nudged elastic bands for a vacancy's hops, then single points of the smaller cell in MACE-MPA-0 (55 atoms, at least 3 paths, minima and saddles relaxed again with 223 atoms): 96 s on 16 vCPUs (AMD EPYC).", "The learned potential PET-OMat, finite-difference Hessian to precondition DFT's steps, 2 runs (55 atoms): 52 s each on 4 vCPUs (AMD EPYC).", "r²SCAN single point, 8 runs (55 atoms, 75 k-points, spin-polarised): 2.5 to 3.4 min each on 16 vCPUs (AMD EPYC), summing to 24 min.", "Together these used 6.9 vCPU-hours."]}}